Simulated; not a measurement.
{"formula": "HgCdTe2", "space_group": "P3m1", "property": "infrared spectrum", "method": {"name": "r²SCAN+rVV10, from the harmonic vibrations at Γ and the Born charges, with the response to a field in r²SCAN", "program": "dft", "known_error": "In our tests of r²SCAN on 200 measured infrared and Raman lines of 41 crystals, half of the frequencies were within 1.6% and nine in ten within 7%, soft ones worst, but no intensity was compared with a measurement."}, "notes": ["By symmetry, the optical modes are 3A1 + 3E, seen in both Raman and infrared spectra.", "Only a few kinds of bond are examined in naming a mode's motion, so it may also stretch others.", "The lines are at their harmonic, transverse frequencies. Stability away from Γ wasn't calculated. Intensities are areas, averaged over directions and for a mole of the formula as it's written. A relative one has the largest as 100. Brackets give the direction of the field that is absorbed. Only the main shares of the kinetic energy are given.", "The remaining notes are on the crystal's structure and ground state.", "With spin–orbit coupling a gap in r²SCAN+rVV10 is usually too narrow, so it needn't be nearer the real one than the gap without."], "caution": "Some of these results are doubtful; see the notes after them.", "values": {"infrared_active_lines": 6, "strongest_line_cm-1": null}, "structure": {"cell": {"a": 4.606, "c": 7.556}, "sites": [["Hg", "1a", 0, 0, 0], ["Cd", "1b", "1/3", "2/3", 0.4985], ["Te", "1a", 0, 0, 0.3747], ["Te", "1b", "1/3", "2/3", 0.8731]], "relaxed_in": "r²SCAN+rVV10", "starting_structure": "a calculated one from the Open Quantum Materials Database"}, "ground_state": {"method": "r²SCAN+rVV10", "program": "dft", "energy_above_hull_meV_per_atom": 9, "magnetic_order": "none"}, "notes_on_the_results": {"notes": ["In r²SCAN+rVV10 the least direct gap is only 0.21 eV, under our limit of 0.3 eV, below which the response to a field may not be converged. So the spectrum's numbers are only as calculated, and none but the number of lines counts as a value.", "The Born charges, as means over directions and each element's atoms, are 2.80 for Hg, 2.21 for Cd and −2.51 for Te.", "The highest longitudinal wave lies at 155 cm⁻¹.", "Spin–orbit coupling closes the gap in r²SCAN+rVV10, so these values, which leave it out, may be far off.", "The remaining notes are on the crystal's structure and ground state.", "In r²SCAN+rVV10, a gap as narrow as this crystal's is often half the real one, or less."]}, "run_times": {"this_property": ["r²SCAN+rVV10 finite-difference Γ-point phonons with their ground state (4 atoms, 320 k-points): 25 s on 16 vCPUs (AMD EPYC).", "r²SCAN DFPT permittivity and Born charges with their ground state (4 atoms, 320 k-points, 1,183-point k-mesh for the density and further k-points of its own for the field's response): 22 s on 16 vCPUs (AMD EPYC).", "Together these used 13 vCPU-minutes."]}}